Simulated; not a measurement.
{"formula": "Mg3CdO4", "space_group": "Pmn2_1", "property": "phonon spectrum", "method": {"name": "harmonic phonons by finite displacements in r²SCAN", "program": "The DFT code for the forces and phonopy 4.13 for the interpolation, with our own scripts for the force constants and sums", "known_error": "In our tests of r²SCAN on insulators without moments, the highest optical frequency at Γ, without any longitudinal shift, was typically 1.3% from the measured one (91 crystals) and the entropy at 298 K 1.2% (62), with nine in ten within about 6 and 4%, but one soft polar mode was 30% too low."}, "notes": ["The force constants are from frozen waves at 8 distinct wavevectors, on a superlattice that is at least 10 Å across.", "The LO–TO splitting is from Born charges and ε∞ found by perturbation theory with r²SCAN.", "The optical frequencies at Γ are without the shift of the longitudinal modes.", "The sums over the modes are given whether or not the crystal survives to each temperature, and leave out anharmonicity and thermal expansion.", "An instability between the calculated wavevectors could be missed, as could a weak one to a uniform strain.", "The Debye temperature is that of a Debye spectrum with the same mean frequency, and can lie far from the usual one, which rests on the sound waves.", "The dispersion's lines are in the reciprocal axes of the conventional cell, and run from Γ up to the wave that doubles the primitive cell. A point with * is interpolated, which is least sure for the lowest branches, and can make a real mode imaginary. At ζ = 0 the longitudinal modes have their shift for that direction.", "Wavevectors q are in the reciprocal axes of the conventional cell.", "The remaining notes are on the crystal's structure and ground state.", "The gap in r²SCAN is typically 20 to 30% too narrow, by our tests."], "caution": "The crystal's structure or ground state is in some doubt; see the notes after the results.", "values": {"has_imaginary_modes": false, "highest_frequency_cm-1": 679, "optical_frequencies_at_gamma_cm-1": [86, 97, 103, 150, 154, 162, 171, 194, 217, 224, 228, 280, 312, 318, 319, 324, 359, 360, 371, 379, 390, 411, 421, 437, 443, 449, 454, 471, 482, 494, 505, 510, 512, 518, 519, 522, 527, 529, 534, 540, 544, 548, 555, 560, 588], "highest_longitudinal_frequency_at_gamma_cm-1": 679, "frequencies_at_zone_boundary_cm-1": {"q = (0, 1/2, 0)": [61, 79, 82, 87, 89, 108, 136, 150, 156, 187, 207, 224, 225, 252, 252, 253, 293, 320, 329, 337, 364, 378, 380, 405, 415, 418, 427, 437, 447, 456, 492, 492, 492, 494, 513, 519, 521, 523, 528, 531, 533, 534, 548, 550, 550, 560, 621, 656], "q = (1/2, 0, 0)": [74, 74, 80, 80, 114, 114, 156, 156, 174, 174, 219, 219, 258, 258, 272, 272, 292, 292, 342, 342, 353, 353, 389, 389, 416, 416, 439, 439, 462, 462, 485, 485, 503, 503, 510, 510, 520, 520, 526, 526, 531, 531, 548, 548, 549, 549, 645, 645], "q = (0, 0, 1/2)": [78, 78, 79, 79, 87, 87, 151, 151, 164, 164, 189, 189, 221, 221, 239, 239, 268, 268, 354, 354, 377, 377, 390, 390, 423, 423, 447, 447, 468, 468, 494, 494, 507, 507, 516, 516, 523, 523, 533, 533, 540, 540, 553, 553, 564, 564, 617, 617], "q = (1/2, 0, 1/2)": [83, 83, 90, 90, 106, 106, 170, 170, 174, 174, 184, 184, 235, 235, 272, 272, 276, 276, 299, 299, 371, 371, 378, 378, 420, 420, 459, 459, 467, 467, 485, 485, 504, 504, 521, 521, 526, 526, 528, 528, 540, 540, 548, 548, 597, 597, 612, 612], "q = (0, 1/2, 1/2)": [86, 86, 90, 90, 100, 100, 169, 169, 186, 186, 189, 189, 206, 206, 212, 212, 285, 285, 317, 317, 372, 372, 379, 379, 419, 419, 465, 465, 468, 468, 489, 489, 515, 515, 518, 518, 520, 520, 534, 534, 542, 542, 549, 549, 595, 595, 605, 605], "q = (1/2, 1/2, 1/2)": [88, 88, 97, 97, 106, 106, 175, 175, 196, 196, 202, 202, 216, 216, 224, 224, 321, 321, 325, 325, 337, 337, 372, 372, 387, 387, 435, 435, 463, 463, 498, 498, 514, 514, 517, 517, 530, 530, 537, 537, 568, 568, 577, 577, 583, 583, 589, 589], "q = (1/2, 1/2, 0)": [89, 89, 94, 94, 104, 104, 158, 158, 181, 181, 229, 229, 258, 258, 281, 281, 289, 289, 294, 294, 364, 364, 391, 391, 405, 405, 440, 440, 459, 459, 478, 478, 495, 495, 511, 511, 517, 517, 529, 529, 539, 539, 543, 543, 595, 595, 625, 625]}, "dispersion_cm-1": {"(ζ, 0, 0)": {"ζ = 0": [0, 0, 0, 86, 97, 103, 151, 154, 162, 171, 194, 217, 224, 229, 280, 313, 318, 319, 324, 360, 364, 371, 379, 389, 411, 421, 437, 443, 449, 467, 471, 486, 494, 505, 512, 518, 519, 522, 522, 529, 534, 540, 542, 544, 555, 560, 588, 672], "ζ = 1/4*": [39, 42, 76, 97, 97, 104, 154, 163, 165, 189, 193, 196, 246, 247, 263, 297, 307, 318, 333, 351, 358, 364, 385, 389, 407, 426, 434, 445, 450, 463, 481, 492, 498, 507, 508, 510, 519, 520, 525, 526, 531, 539, 544, 545, 553, 553, 613, 665], "ζ = 1/2": [74, 74, 80, 80, 114, 114, 156, 156, 174, 174, 219, 219, 258, 258, 272, 272, 292, 292, 342, 342, 353, 353, 389, 389, 416, 416, 439, 439, 462, 462, 485, 485, 503, 503, 510, 510, 520, 520, 526, 526, 531, 531, 548, 548, 549, 549, 645, 645]}, "(0, ζ, 0)": {"ζ = 0": [0, 0, 0, 86, 97, 103, 150, 154, 162, 174, 194, 217, 226, 228, 280, 312, 318, 319, 324, 359, 360, 371, 379, 389, 411, 421, 437, 449, 454, 464, 471, 482, 494, 511, 512, 514, 518, 522, 527, 527, 534, 539, 540, 548, 555, 560, 578, 679], "ζ = 1/4*": [42, 48, 84, 86, 97, 102, 143, 156, 158, 175, 200, 210, 221, 223, 272, 309, 313, 319, 329, 331, 363, 371, 386, 389, 418, 423, 430, 444, 451, 461, 478, 487, 493, 503, 514, 514, 517, 520, 524, 526, 535, 538, 545, 547, 558, 569, 592, 671], "ζ = 1/2": [61, 79, 82, 87, 89, 108, 136, 150, 156, 187, 207, 224, 225, 252, 252, 253, 293, 320, 329, 337, 364, 378, 380, 405, 415, 418, 427, 437, 447, 456, 492, 492, 492, 494, 513, 519, 521, 523, 528, 531, 533, 534, 548, 550, 550, 560, 621, 656]}, "(0, 0, ζ)": {"ζ = 0": [0, 0, 0, 86, 97, 103, 150, 154, 170, 171, 194, 217, 224, 228, 280, 312, 318, 319, 324, 359, 360, 372, 386, 389, 421, 434, 437, 443, 452, 454, 482, 492, 494, 505, 511, 518, 519, 522, 527, 527, 529, 540, 544, 548, 555, 560, 588, 653], "ζ = 1/4*": [49, 50, 85, 90, 93, 95, 150, 153, 158, 164, 178, 193, 222, 232, 264, 265, 290, 311, 331, 363, 372, 381, 388, 390, 416, 429, 429, 450, 459, 467, 487, 495, 500, 508, 514, 517, 522, 523, 529, 532, 537, 540, 547, 553, 560, 566, 584, 644], "ζ = 1/2": [78, 78, 79, 79, 87, 87, 151, 151, 164, 164, 189, 189, 221, 221, 239, 239, 268, 268, 354, 354, 377, 377, 390, 390, 423, 423, 447, 447, 468, 468, 494, 494, 507, 507, 516, 516, 523, 523, 533, 533, 540, 540, 553, 553, 564, 564, 617, 617]}}, "density_of_states": {"bin_width_cm-1": 40, "percent_of_modes": [0, 3, 10, 3, 8, 6, 5, 4, 5, 8, 5, 7, 13, 16, 5, 3, 1]}, "mean_frequency_cm-1": 368, "mean_frequency_by_element_cm-1": {"Mg": 356, "Cd": 127, "O": 437}, "debye_temperature_of_the_mean_frequency_K": 705, "widest_gap_cm-1": 21, "branch_groups": [{"branches": 6, "range_cm-1": [0, 115], "kinetic_energy_percent": {"Cd": 79, "O": 12}}, {"branches": 42, "range_cm-1": [136, 679], "kinetic_energy_percent": {"O": 55, "Mg": 42}}], "zero_point_energy_meV_per_atom": 68.4, "vibrational_free_energy_meV_per_atom": {"50 K": 68, "100 K": 67, "200 K": 59, "298 K": 44, "600 K": -38, "1000 K": -201}, "vibrational_entropy_J_per_K_mol_atoms": {"50 K": 1.2, "100 K": 4.2, "200 K": 11.3, "298 K": 18.0, "600 K": 32.9, "1000 K": 45.1}, "isochoric_heat_capacity_J_per_K_mol_atoms": {"50 K": 2.5, "100 K": 6.7, "200 K": 14.4, "298 K": 18.8, "600 K": 23.1, "1000 K": 24.3}, "isochoric_specific_heat_at_298_K_J_per_g_K": 0.604, "mean_on_site_force_constant_N_per_m": {"Mg": 212, "Cd": 160, "O": 198}, "rms_displacement_along_one_axis_at_298_K_Å": {"Mg": 0.08, "Cd": 0.089, "O": 0.083}, "rms_displacement_along_one_axis_at_0_K_Å": {"Mg": 0.05, "Cd": 0.039, "O": 0.055}, "rms_displacement_by_axis_at_298_K_Å": {"Mg": {"a": 0.078, "b": 0.078, "c": 0.083}, "Cd": {"a": 0.086, "b": 0.088, "c": 0.093}, "O": {"a": 0.081, "b": 0.082, "c": 0.087}}}, "structure": {"cell": {"a": 6.705, "b": 5.798, "c": 5.269}, "sites": [["Mg", "2a", 0, 0.1748, 0], ["Mg", "4b", 0.2488, 0.6642, 0.0006], ["Cd", "2a", 0, 0.8355, 0.5057], ["O", "2a", 0, 0.1978, 0.6256], ["O", "2a", 0, 0.8402, 0.0797], ["O", "4b", 0.2311, 0.3457, 0.127]], "relaxed_in": "r²SCAN", "starting_structure": "a calculated one from the Alexandria database"}, "ground_state": {"method": "r²SCAN", "program": "dft", "energy_above_hull_meV_per_atom": 106, "magnetic_order": "none"}, "notes_on_the_results": {"notes": ["The zone's boundary is listed only where a wave doubles the cell. The softest mode there has 67% of its kinetic energy on Cd, 17% on O and 15% on Mg, and moves the atoms mostly along a. Cd moves furthest.", "The remaining notes are on the crystal's structure and ground state.", "Another structure of this formula, one built by analogy with a form of Ca₃CdO₄, in space group Cmmm, lies 29 meV per atom below the crystal."]}, "run_times": {"this_property": ["r²SCAN single point (16 atoms, 96 k-points): 25 s on 4 vCPUs (AMD EPYC).", "r²SCAN single point, 118 runs: from 8 s (16 atoms, 96 k-points) to 27 s (32 atoms, 48 k-points) on 16 vCPUs (AMD EPYC), summing to 33 min.", "r²SCAN DFPT permittivity and Born charges with their ground state (16 atoms, 72 k-points, further k-points of its own for the field's response): 16 s on 16 vCPUs (AMD EPYC).", "phonopy, phonon spectrum and thermal properties from given force constants (16 atoms): 3 s on 4 vCPUs (AMD EPYC).", "phonopy, phonon density of states from given force constants (16 atoms): 2 s on 4 vCPUs (AMD EPYC).", "phonopy, phonon dispersion from given force constants (16 atoms): 2 s on 4 vCPUs (AMD EPYC).", "Together these used 8.9 vCPU-hours."]}}